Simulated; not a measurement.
{"molecule": "CoCp(CO)(py)", "what": "The cross section and rate for the ionisation of carbonyl(cyclopentadienyl)(pyridine)cobalt by electrons, with its polarisability, in the gas", "formula": "C11H10CoNO", "ligands": {"Cp": "cyclopentadienyl", "CO": "carbonyl", "py": "pyridine"}, "about": "Each species is calculated as one molecule in vacuum, in its lowest form found. Molecules are chosen to fill series, and some have never been made.", "series": ["The ions of MCp(CO)(py), in the gas", "The ions of CoCp(CO)L (L neutral), in the gas"], "method": {"structure": "The lowest form found of the neutral, a triplet, from starts that the learned potential OrbMol-v2 proposed. It was relaxed in ωB97X-D3(BJ), in PySCF.", "cross_section": "The binary-encounter-Bethe (BEB) model of Kim and Rudd (Phys. Rev. A 50, 3954), a formula with no fitted constant, on the binding and kinetic energies of Hartree–Fock orbitals from PySCF 2.15.1. Those are in def2-TZVP. The level with the largest share (57%) of the orbital that ωB97X-D3(BJ)'s ion lacks is moved to ωB97M-V's vertical ionisation energy, as is any that lies above that, and the others keep Hartree–Fock's energies, which are often too deep. The rates depend strongly on those levels, so they're rougher than the peak. It's the total over all the ions that a collision gives, but leaves out excitation followed by autoionisation. Orbitals of like energies are listed together. Atoms beyond Ne have that basis uncontracted, and SBKJC core potentials, after Huo and Kim (Chem. Phys. Lett. 319, 576). Ionisation from those cores is left out.", "on_G₀W₀'s_levels": "The same sum, on ωB97X-D3(BJ)'s orbitals in that basis, with their binding energies from PySCF's G₀W₀ (density-fitted, by analytic continuation), and with no level moved. Each estimates a band of the photoelectron spectrum, without spin–orbit coupling, though beyond about 20 eV a real band often breaks up into satellites. Levels that DFT puts deeper than 40 eV only keep DFT's energies, and are marked so. A level's make-up is Löwdin's, in the free atoms' orbitals. Each spin has levels of its own, which only roughly stand for the ion's multiplets.", "dipole_and_polarisability": "ωB97M-V without its VV10 term, in PySCF, with all electrons in x2c-TZVPPall and diffuse functions. The polarisability is the electronic part alone, from the dipole in small static fields."}, "checks_against_measurements": ["On 1 measured peak cross section of a transition metal's compound, BEB on Hartree–Fock's levels is off by 0.30 Å² (2.0%), but that is too few to judge. BEB on G₀W₀'s levels is off by 9.7%.", "The rates, and the cross sections away from the peak, aren't checked.", "On 23 measured first photoelectron bands of transition metals' compounds (mostly closed shells), G₀W₀ is off by a mean of 0.25 eV (2.6%) and at most 0.7 eV, which passes the limit of 5% that was set beforehand. Their deeper levels aren't checked.", "On 16 measured polarisabilities (of hydrides, halides, three metallocenes and OsO4), ωB97M-V is off by a mean of 0.31 Å³ (3.6%), which passes the limit of 6% that was set beforehand, as do its trends. It had no case like this one, so this counts as unchecked."], "doubts": ["Some of these results are doubtful; see the notes after them."], "vertical_ionisation_energy_eV": {"ωB97M-V": 6.04, "PBE0-D3(BJ)": 6.08, "r²SCAN-D4": 5.94, "B2GP-PLYP-D3(BJ)": 5.9}, "Hartree–Fock_orbitals_[binding_eV,kinetic_eV,electrons]": [[7.1, 115.8, 1], [7.3, 47.8, 1, "moved to the ionisation energy"], [7.6, 40.8, 1], [7.9, 48.9, 1], [8.2, 40.1, 1], [9.7, 143.7, 1], [10.6, 30.5, 2], [11.0, 140.5, 1], [11.4, 69.7, 1], [12.0, 38.3, 1], [12.5, 85.5, 1], [12.9, 52.5, 1], [12.9, 92.7, 1], [13.5, 36.9, 2], [13.5, 69.4, 2], [13.7, 117.6, 1], [13.8, 32.5, 1], [13.8, 94.3, 1], [14.2, 59.9, 1], [14.3, 34.7, 2], [14.4, 103.7, 1], [14.8, 38.3, 1], [14.8, 84.4, 2], [15.0, 101.2, 1], [15.6, 27.4, 1], [15.7, 123.7, 1], [16.1, 65.6, 1], [16.1, 74.0, 1], [16.3, 42.8, 1], [16.3, 88.9, 1], [16.6, 54.3, 1], [16.9, 36.8, 2], [17.1, 53.5, 2], [17.2, 42.7, 1], [18.1, 111.7, 1], [18.4, 53.6, 1], [18.5, 33.0, 2], [18.6, 27.5, 1], [18.8, 42.5, 2], [19.4, 36.2, 4], [20.4, 30.5, 2], [21.1, 68.1, 2], [24.0, 42.2, 4], [25.4, 41.4, 4], [28.9, 43.9, 2], [30.3, 44.4, 2], [31.1, 37.9, 2], [35.3, 49.4, 2], [39.9, 77.3, 2], [74.6, 113.1, 3], [83.1, 115.8, 3], [118.3, 59.8, 1], [125.6, 60.7, 1], [306.1, 435.9, 22], [424.8, 601.9, 2], [561.0, 794.4, 2]], "BEB_cross_section_Å²": {"8 eV": 0.426, "10 eV": 1.42, "12 eV": 2.56, "15 eV": 4.73, "20 eV": 9.44, "30 eV": 17.6, "50 eV": 25.2, "70 eV": 27.5, "100 eV": 27.5, "200 eV": 22.9, "500 eV": 14.1, "1000 eV": 8.73}, "its_peak": {"eV": 84, "Å²": 27.8}, "BEB_rate_coefficient_for_Maxwellian_electrons_m³_per_s": {"kT = 2 eV": {"value": 1.7e-15, "with_the_methods'_highest_and_lowest_ionisation_energies": [1.7e-15, 1.8e-15]}, "kT = 3 eV": {"value": 8.5e-15, "with_the_methods'_highest_and_lowest_ionisation_energies": [8.4e-15, 8.7e-15]}, "kT = 5 eV": {"value": 4.1e-14, "with_the_methods'_highest_and_lowest_ionisation_energies": [4.1e-14, 4.1e-14]}, "kT = 10 eV": {"value": 1.9e-13, "with_the_methods'_highest_and_lowest_ionisation_energies": [1.9e-13, 1.9e-13]}}, "on_G₀W₀'s_levels": {"G₀W₀_levels_[binding_eV,kinetic_eV,electrons,make-up]": [[6.2, 102.2, 1, "63% C 2p, 24% Co 3d"], [6.5, 125.8, 1, "57% Co 3d, 32% C 2p"], [6.6, 158.9, 1, "75% Co 3d"], [7.1, 67.3, 1, "80% C 2p"], [7.4, 144.5, 1, "67% Co 3d, 25% C 2p"], [7.9, 82.9, 2, "64% C 2p, 34% Co 3d"], [8.0, 185.0, 1, "84% Co 3d"], [8.4, 186.9, 2, "86% Co 3d"], [9.4, 111.1, 1, "38% C 2p, 38% Co 3d"], [9.7, 148.8, 1, "63% Co 3d, 29% C 2p"], [10.3, 30.9, 1, "98% C 2p"], [10.3, 34.5, 1, "96% C 2p"], [11.1, 53.8, 1, "61% C 2p, 24% N 2p"], [11.2, 34.6, 1, "68% C 2p, 29% N 2p"], [11.4, 50.9, 1, "48% N 2p, 28% C 2p"], [11.7, 69.0, 1, "36% C 2p, 30% N 2p"], [12.3, 37.2, 5, "78% C 2p"], [12.7, 46.0, 1, "73% C 2p"], [12.9, 36.0, 3, "70% C 2p, 23% H 1s"], [13.0, 44.7, 1, "65% C 2p, 24% H 1s"], [13.6, 39.0, 2, "62% C 2p, 28% H 1s"], [14.3, 48.1, 1, "42% C 2p"], [14.4, 31.7, 1, "62% C 2p, 30% N 2p"], [14.5, 61.7, 1, "34% O 2p, 34% C 2p"], [14.6, 40.2, 1, "50% C 2p, 27% O 2p"], [14.8, 54.8, 2, "50% O 2p, 34% C 2p"], [14.9, 48.2, 2, "48% O 2p, 39% C 2p"], [15.0, 41.9, 1, "45% C 2p"], [15.0, 46.3, 1, "43% C 2p"], [15.5, 35.4, 2, "67% C 2p, 23% H 1s"], [16.7, 35.6, 2, "42% C 2p, 37% H 1s"], [16.8, 27.9, 2, "55% C 2p, 30% H 1s"], [16.8, 42.7, 2, "75% C 2p"], [17.2, 36.5, 4, "48% C 2p, 24% C 2s"], [18.1, 65.1, 2, "45% O 2p, 20% C 2s"], [18.5, 30.9, 2, "50% C 2p, 22% H 1s"], [21.2, 43.0, 4, "42% C 2p, 29% C 2s"], [21.6, 41.9, 4, "55% C 2s, 30% C 2p"], [24.8, 44.8, 2, "59% C 2s"], [25.9, 45.7, 2, "54% C 2s, 26% C 2p"], [26.1, 38.6, 2, "64% C 2s, 25% C 2p"], [29.8, 49.8, 2, "37% N 2s, 35% C 2s"], [33.8, 78.4, 2, "58% O 2s"], [65.7, 113.5, 3, "99% Co 3p", "DFT's"], [68.8, 114.8, 3, "99% Co 3p", "DFT's"], [103.8, 59.8, 1, "98% Co 3s", "DFT's"], [106.7, 60.3, 1, "98% Co 3s", "DFT's"], [280.2, 435.4, 22, "99% C 1s", "DFT's"], [393.5, 601.3, 2, "100% N 1s", "DFT's"], [524.4, 793.7, 2, "100% O 1s", "DFT's"]], "BEB_cross_section_Å²": {"8 eV": 0.422, "10 eV": 1.45, "12 eV": 2.81, "15 eV": 5.91, "20 eV": 12.3, "30 eV": 22.2, "50 eV": 30.8, "70 eV": 33.1, "100 eV": 32.9, "200 eV": 27.2, "500 eV": 16.7, "1000 eV": 10.3}, "its_peak": {"eV": 80, "Å²": 33.3}, "BEB_rate_coefficient_for_Maxwellian_electrons_m³_per_s": {"kT = 2 eV": 1.8e-15, "kT = 3 eV": 9.9e-15, "kT = 5 eV": 5.1e-14, "kT = 10 eV": 2.3e-13}, "agreement": "Its first level, at 6.17 eV, is 2% above ωB97M-V's vertical ionisation energy without its spin–orbit shift. Its peak is 20% above that on Hartree–Fock's levels, and its rate at kT = 3 eV is 17% above theirs."}, "in_ωB97M-V": {"dipole_moment_D": 6.45, "mean_polarisability_Å³": 24.0}, "atoms_in_ωB97X-D3(BJ)_Å": "Co 0.000 0.000 0.000; C 0.515 -2.141 0.298; C -0.782 -2.061 -0.296; C -1.651 -1.432 0.637; C -0.890 -1.081 1.787; C 0.446 -1.532 1.581; H 1.390 -2.617 -0.148; H -1.068 -2.459 -1.270; H -2.710 -1.223 0.482; H -1.267 -0.584 2.681; H 1.265 -1.432 2.295; C -1.112 1.399 -0.337; O -1.961 2.161 -0.458; C 3.084 0.188 0.018; C 4.366 0.702 -0.162; C 4.504 1.979 -0.704; C 3.353 2.689 -1.043; C 2.113 2.093 -0.824; N 1.979 0.867 -0.305; H 2.925 -0.807 0.438; H 5.237 0.106 0.121; H 5.494 2.415 -0.861; H 3.407 3.693 -1.470; H 1.185 2.614 -1.070", "notes_on_the_results": {"doubts": ["The methods disagree on the spin of CoCp(CO)(py): the singlet is lower in r²SCAN-D4 and B2GP-PLYP-D3(BJ), by up to 1.44 eV. The relaxed CoCp(CO)(py) is taken as the triplet in every method.", "In the reference determinant of B2GP-PLYP-D3(BJ), CoCp(CO)(py) is a mixture of spins (⟨S²⟩ is 2.53, against 2.00 for a pure triplet), which makes B2GP-PLYP-D3(BJ) less sure.", "In the reference determinant of B2GP-PLYP-D3(BJ), CoCp(CO)(py)⁺ at the neutral's structure is a mixture of spins (⟨S²⟩ is 1.32, against 0.75 for a pure doublet), which makes B2GP-PLYP-D3(BJ) less sure."]}, "run_times": ["ωB97X-D3(BJ) relaxations of a neutral species, with its vibrations, and its single points in four functionals and with spin–orbit coupling, and its ions at that structure, its Hartree–Fock orbitals and its dipole in small fields, in PySCF (24 atoms): 4,306 s on 16 vCPUs (Intel Xeon).", "ωB97X-D3(BJ) single points of a neutral and its cation, with the neutral's Hartree–Fock orbitals and G0W0 levels, in PySCF (24 atoms): 1,600 s on 16 vCPUs (AMD EPYC)."]}